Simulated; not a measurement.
{"formula": "C12H14N2NiO8", "space_group": "P-1", "property": "refractive index and optical absorption", "method": {"name": "r²SCAN+rVV10 by independent particles, moved to HSE06's gap, without excitons, local fields, phonons or spin–orbit coupling", "program": "dft", "known_error": "We have no test on magnets, and in our tests on 54 other crystals with direct gaps over 1.2 eV, it missed the refractive index measured below the gap by 3% on average."}, "notes": ["In a magnet one shift for all transitions is crude, and those within an ion's own shell, which colour many such crystals, are missing.", "The onsets share the error of HSE06's gap. In our tests on 44 magnetic insulators of 3d metals, HSE06 missed the measured gap, mostly an edge of absorption, by 0.7 eV on average, and was usually too wide.", "The remaining notes are on the crystal's structure and ground state.", "Without a U, the gap in r²SCAN+rVV10 of a compound with moments on an open d shell can be several times too narrow.", "r²SCAN+rVV10 can choose the wrong magnetic order, or give one to a crystal that really has none."], "caution": "The crystal's structure or ground state is in some doubt; see the notes after the results.", "structure": {"cell": {"a": 6.738, "b": 10.047, "c": 10.347, "alpha": 99.7, "beta": 105.24, "gamma": 96.8}, "sites": [["N", "2i", 0.2121, 0.1115, 0.2868], ["N", "2i", 0.2106, 0.2553, 0.0958], ["H", "2i", -0.004, 0.3524, 0.4864], ["H", "2i", -0.0227, 0.4984, 0.2039], ["H", "2i", 0.169, 0.5734, 0.3284], ["H", "2i", 0.2058, 0.8051, 0.7187], ["H", "2i", 0.2034, 0.1046, 0.4834], ["H", "2i", 0.2363, 0.6778, 0.7914], ["H", "2i", 0.2377, 0.3666, 0.5556], ["H", "2i", 0.2195, 0.4456, 0.0476], ["H", "2i", 0.2561, 0.8509, 0.0497], ["H", "2i", 0.2694, 0.7306, 0.2409], ["H", "2i", 0.2899, 0.9676, 0.9115], ["H", "2i", 0.3301, 0.1255, 0.7571], ["H", "2i", 0.41, 0.6399, 0.5773], ["H", "2i", 0.4735, 0.5254, 0.6647], ["Ni", "2i", 0.1673, 0.3095, 0.2825], ["C", "2i", 0.2168, 0.0458, 0.3889], ["C", "2i", 0.2303, 0.0431, 0.1673], ["C", "2i", 0.2363, 0.3407, 0.0141], ["C", "2i", 0.2378, 0.1246, 0.0629], ["C", "2i", 0.2379, 0.9082, 0.3777], ["C", "2i", 0.2412, 0.8379, 0.495], ["C", "2i", 0.2471, 0.9049, 0.1472], ["C", "2i", 0.2514, 0.8371, 0.2534], ["C", "2i", 0.2773, 0.0743, 0.9398], ["C", "2i", 0.2866, 0.2999, 0.8929], ["C", "2i", 0.3004, 0.1628, 0.8535], ["C", "2i", 0.3265, 0.4041, 0.8106], ["O", "2i", 0.1334, 0.3737, 0.4717], ["O", "2i", 0.1276, 0.5011, 0.2448], ["O", "2i", 0.1606, 0.7551, 0.784], ["O", "2i", 0.2252, 0.7074, 0.4688], ["O", "2i", 0.2548, 0.9079, 0.6096], ["O", "2i", 0.2832, 0.5211, 0.8458], ["O", "2i", 0.3997, 0.3682, 0.7123], ["O", "2i", 0.4768, 0.3878, 0.3573]], "relaxed_in": "r²SCAN+rVV10", "starting_structure": "a measured one from the Crystallography Open Database"}, "values": {"refractive_index_at_long_wavelengths": 1.76, "electronic_permittivity": 3.1, "refractive_index_at_589_nm": 1.81, "refractive_index_at_589_nm_by_polarisation": {"nearly perpendicular to the bc plane": 1.52, "at 44° from b": 1.84, "at 34° from c": 2.03}, "birefringence_at_long_wavelengths": 0.443, "birefringence_at_589_nm": 0.512, "abbe_number": 21, "onset_of_direct_absorption_at_1_per_μm_eV": 3.75, "onset_above_band_gap_eV": 0.33, "onset_of_direct_absorption_at_10_per_μm_eV": 4.48, "direct_absorption_at_589_nm_per_μm": 0, "efficiency_of_an_ideal_solar_cell_0.5_μm_thick_by_direct_absorption_percent": 0.5}, "ground_state": {"method": "r²SCAN+rVV10", "program": "dft", "energy_above_hull_meV_per_atom": 133, "magnetic_order": "ferromagnetic", "kind_of_order_is_decided_in_this_method": false}, "notes_on_the_results": {"notes": ["Every transition is moved up by 1.56 eV, which makes the least direct gap 3.51 eV, as in HSE06. The band gap in HSE06 is 3.42 eV, and without phonons nothing is absorbed between the two.", "The transition across r²SCAN+rVV10's least direct gap, at Γ, is forbidden or nearly so: its Kane energy 2|p|²/m is under 0.01 eV. The first transition at that point whose mean Kane energy is 1 eV or more lies 1.32 eV higher.", "Some polarisation reaches 1 per μm at 3.54 eV, and at 4.72 eV all of them do, a spread of 1.17 eV. The first polarisation lies at 21° from c and the last perpendicular to the bc plane, 85° apart. In between, the strongest absorption falls back to 0.01 per μm, at 4.38 eV.", "Up to 11 eV, the mean ε₂, smoothed by 0.1 eV, has 5 peaks, of which the lowest in energy and the most prominent are 4.4 at 4.8 eV, 2.0 at 6.2 eV, 2.7 at 7.2 eV and 1.2 at 9.8 eV.", "The remaining notes are on the crystal's structure and ground state.", "Its volume ends 7% smaller than in the measured structure from which it began. The calculation leaves out thermal and zero-point expansion.", "The magnetic order is undecided, since the lowest states are too close to rank with confidence."]}, "run_times": {"this_property": ["HSE06 single point with band energies (74 atoms, 12 k-points, bands at 6 k-points, spin-polarised): 76 s on 32 vCPUs (Intel Xeon).", "r²SCAN+rVV10 single point with independent-particle optics (74 atoms, 60 k-points, 30-point k-mesh for the optics, 317 bands, k·p interpolation between the k-points, spin-polarised): 4.1 min on 16 vCPUs (Intel Xeon).", "r²SCAN+rVV10 single point with independent-particle optics (74 atoms, 60 k-points, 1 k-point for the optics, 104 empty bands, spin-polarised): 6.0 min on 16 vCPUs (Intel Xeon).", "Together these used 3.4 vCPU-hours."]}}